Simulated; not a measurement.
{"formula": "Zn2SnO4", "space_group": "Cmmm", "property": "vacancy", "of": {"defect": "O vacancy", "site": ["O", "4j", 0, 0.2759, 0.5], "charge": 0}, "method": {"name": "r²SCAN supercell, relaxed in a fixed cell", "program": "dft", "known_error": "In 25 pure metals the vacancy's energy was 0.3 eV from the measured one on average and up to 1.1 eV off, and O's in twelve oxides 0.8 eV and up to 1.9; no alloy or metallic compound was checked, and of magnetic compounds only two oxides, whose O vacancies were 0.3 and 0.9 eV too high."}, "notes": ["It is in a supercell of 84 atoms that repeats every 10.6 Å.", "In the compound the chemical potential of O is at most its element's, and wherever it is lower, the vacancy costs less by as much.", "Only the neutral defect was calculated, though in a crystal with a gap a charged one may cost less.", "An element's sites are numbered in the order in which the structure lists them.", "The values leave out spin–orbit coupling.", "The remaining notes are on the crystal's structure and ground state.", "The gap of an oxide of Zn, Cd, In or tetravalent Sn in r²SCAN is often half the real one."], "caution": "Some of these results are doubtful; see the notes after them.", "structure": {"cell": {"a": 5.701, "b": 8.912, "c": 3.222}, "sites": [["Zn", "4i", 0, 0.163, 0], ["Sn", "2c", 0.5, 0, 0.5], ["O", "4g", 0.2533, 0, 0], ["O", "4j", 0, 0.2759, 0.5]], "relaxed_in": "r²SCAN", "starting_structure": "a guess, made by putting other elements into another crystal's structure, and relaxing or resizing it with learned potentials"}, "values": {"formation_energy_with_its_atom_put_in_its_element_eV": 3.88, "the_same_with_no_atom_moved_eV": 4.25, "element_as": "O₂ molecules", "change_of_net_moment_muB": 0.0}, "ground_state": {"method": "r²SCAN", "program": "dft", "energy_above_hull_meV_per_atom": 51, "magnetic_order": "none"}, "notes_on_the_results": {"notes": ["Another defect let the crystal relax to a form that is 15 meV per atom lower, so the crystal is unstable at 0 K, and these numbers are for the undistorted form.", "Of the sites that DFT relaxed, the cheapest is O2.", "Relaxing moves the nearest atoms: 2 Zn by 0.23 Å inwards; 1 Sn by 0.16 Å inwards. The only distance that shortens by 0.4 Å or more, to under 3.6 Å, is Zn–Zn, from 3.22 to 2.80 Å.", "The crystal's gap in r²SCAN is 1.33 eV, and the vacancy leaves 2.0 electrons in it, about 0.4 eV above the valence band (from 0.1 to 0.5 eV in this cell).", "A learned potential (PET-OMat) gave DFT its first guess, and found no other low minimum by pushing the atoms around this vacancy. A further site was relaxed only with that potential, which can't rule out O1.", "The remaining notes are on the crystal's structure and ground state.", "Another structure of this formula, one from the Materials Project in space group Imma, lies 32 meV per atom below the crystal."]}, "run_times": {"this_property": ["The learned potential PET-OMat, relaxations of a supercell with a vacancy (83 atoms, 2 defect positions): 63 s on 16 vCPUs (AMD EPYC).", "r²SCAN relaxation in a fixed cell, 2 runs (9 k-points, 5 steps): 22 s (83 atoms) and 22 s (84 atoms) on 16 vCPUs (AMD EPYC).", "r²SCAN single point, 4 runs (83 atoms): from 20 s (9 k-points) to 29 s (9 k-points, spin-polarised) on 16 vCPUs (AMD EPYC), summing to 96 s.", "r²SCAN single point, 2 runs (7 atoms): 6 s (108 k-points) and 7 s (192 k-points) on 4 vCPUs (AMD EPYC).", "Together these used 55 vCPU-minutes.", "Its runs, timed or not, include those on the perfect crystal, but not any shared ones behind its element's energy."]}}